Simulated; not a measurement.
{"formula": "CsYCdSe3", "space_group": "Cmcm", "property": "point defect", "of": {"defect": "Co on Y's site"}, "method": {"name": "r²SCAN+rVV10 supercell at one k-point, searched from several starting structures in PBEsol, corrected for its size, and set against HSE06's band edges", "program": "VASP 6.6.1, with our DFT code for the band edges and the permittivity, and pydefect 0.10.1 for the correction", "known_error": "Twenty-nine levels of Ti to Cu, nearly all in tetrahedral semiconductors, were 0.2 eV from measured ones on average, but both in gaps of over 3.5 eV were 0.8 too high; formation energies were 0.5 eV off for Schottky and Frenkel pairs, nearly all in halides, and a like calculation of neutral oxygen vacancies was 0.8 eV off."}, "notes": ["Charges from +4 to −2 were calculated, in a supercell of 48 atoms whose images lie 10.2 Å apart. There, at one mean-value k-point, away from Γ, VASP relaxed 38 defect structures with PBEsol, and then, with r²SCAN+rVV10, the best at each charge that the defect held. A relaxation stops, often at its first step in the second functional, once it is predicted to gain under 4 meV more in the first or 8 meV in the second, and that gain is counted. One that runs out of steps may have up to 50 meV left. The size correction (after Kumagai and Oba) uses a static permittivity of 7.0 to 13.3 by axis.", "The remaining notes are on the crystal's structure and ground state.", "The gap in r²SCAN+rVV10 is typically 20 to 30% too narrow, by our tests."], "caution": "Some of these results are doubtful; see the notes after them.", "structure": {"cell": {"a": 4.247, "b": 15.82, "c": 11.094}, "sites": [["Cs", "4c", 0, 0.2571, 0.25], ["Y", "4a", 0, 0, 0], ["Cd", "4c", 0, 0.5431, 0.25], ["Se", "4c", 0, 0.9407, 0.25], ["Se", "8f", 0, 0.379, 0.5444]], "relaxed_in": "r²SCAN+rVV10", "starting_structure": "a measured one from the Crystallography Open Database"}, "values": {"host_band_gap_eV": 3.14, "stable_charges": [2, 0, -1, -2], "transition_levels": [{"charges": "+2/0", "above_valence_band_eV": 0.16, "below_conduction_band_eV": 2.98}, {"charges": "0/-1", "above_valence_band_eV": 1.01, "below_conduction_band_eV": 2.13}, {"charges": "-1/-2", "above_valence_band_eV": 2.5, "below_conduction_band_eV": 0.63}], "formation_energy_with_fermi_level_at_valence_band_top_eV": {"+3": 2.01, "+2": 1.32, "+1": 1.59, "0": 1.63, "-1": 2.64, "-2": 5.14}, "formation_energy_with_fermi_level_in_mid_gap_eV": 1.07, "growth_for_these_energies": {"favours_the_defect": "most", "chemical_potentials_from_elements_at_0_K_eV": {"Co": -0.24, "Y": -5.05}, "in_equilibrium_with": ["solid CsYSe₂ (structure by analogy)", "solid Co₃Se₄ from the Materials Project", "solid CoSe₂ from the Materials Project", "solid Cs₂Cd₃Se₄ (structure by analogy)"]}, "unpaired_electrons": {"+2": 4, "0": 2, "-1": 3, "-2": 2}, "capture_of_a_carrier": {"charge_before": 0, "captures": "electron", "zero_phonon_line_eV": 2.13, "relaxation_energy_eV": 0.62, "mean_phonon_energy_meV": 18, "huang_rhys_factor": 34.2, "classical_barrier_to_nonradiative_capture_eV": 0.92, "emission_peak_if_radiative_eV": 1.51, "emission_width_at_300_K_eV": 0.43}}, "ground_state": {"method": "r²SCAN+rVV10", "program": "our DFT code", "energy_above_hull_meV_per_atom": 0, "magnetic_order": "none"}, "notes_on_the_results": {"notes": ["Aligned by the mean electrostatic potential, HSE06's valence-band top lies 0.28 eV below r²SCAN+rVV10's, and its conduction-band bottom 0.19 eV above r²SCAN+rVV10's, whose gap is 2.66 eV with the supercell's settings. Unless it is said below, a deep level stays put while those edges move, so its depth changes by that edge's shift.", "The level (+2/0) takes more than one electron at once (negative U), and there the charge +1 lies 0.12 eV higher.", "At a charge of 0, with two unpaired electrons and 89% of the atoms' spin on one Co, it has 6 Se at 2.49 to 3.09 Å, where Y had 6 Se at 2.90 to 2.93 Å. At a charge of −1, with three unpaired electrons and 90% of the atoms' spin on one Co, it has 6 Se at 2.67 to 3.05 Å, where Y had 6 Se at 2.90 to 2.93 Å. At a charge of +2, with four unpaired electrons and 75% of the atoms' spin on one Co, it has 5 Se at 2.38 to 2.72 Å, where Y had 6 Se at 2.90 to 2.93 Å (of which 1 Se is now 3.77 Å away), and lies 0.8 Å off the site, and 2 Se atoms have moved 0.9 Å towards the defect's site, and two Se have formed a bond of 2.39 Å. At a charge of −2, with two unpaired electrons and 97% of the atoms' spin on one Co, it has 5 Se at 2.72 to 3.04 Å and 2 Cd at 2.98 to 3.15 Å, where Y had 6 Se at 2.90 to 2.93 Å (of which 1 Se is now 3.66 Å away), and lies 0.4 Å off the site.", "At a charge of 0 the defect can capture an electron from the conduction-band bottom, which frees 2.13 eV. The atoms then move, by 4.5 amu^½ Å in mass-weighted distance, and give 0.62 eV to phonons, so the emission peaks at 1.51 eV. Of that relaxation, 0.18 eV is the correction for the cell's size, mostly for the ions' polarisation beyond it. The motion and its forces are only those within the cell. By the forces that set off that motion, the phonons' mean energy is 18 meV, and so the Huang–Rhys factor is 34. That makes the band 0.25 eV wide at half its height in the cold, and 0.43 eV at 300 K. The two states' parabolas cross 0.92 eV up, which is the classical barrier to capture without light. Any error in HSE06's gap passes into these energies. Stiff modes rule the phonons' mean energy, so the Huang–Rhys factor is a lower bound. This isn't the light of a transition within Co's own d or f shells, which wasn't calculated. In our tests in GaN, this method's emission peaks were 0.15 to 0.9 eV too low.", "Where Co has a partly filled d or f shell, its levels are less sure, since r²SCAN misplaces such a shell. That near the valence-band top, and at so high a charge, (+2/0) may not lie in the gap at all, given the error of the correction for the cell's size.", "With the Fermi level at the valence-band top, the formation energy is 3.16 eV at a charge of +4. By these runs that charge is never stable, and in a larger cell the defect may not keep it.", "With the Fermi level less than 0.57 eV below the conduction-band bottom its energy is below zero, so it would form until it had pushed the Fermi level back.", "At a charge of +3, where it isn't stable, the last carriers may be the band's own, which only so small a cell holds near the defect. The level (+2/0) lies inside r²SCAN's own valence band, and would leave the gap if it moved with that edge to HSE06's. An electron that might trap itself beside it wasn't sought. Only the nearest neighbours are listed, so longer bonds may be left out. HSE06 often makes so wide a gap too narrow, by a few tenths of an eV or, in the widest, by over 2 eV, so levels may lie further from one edge or both than is given, and one just inside the true gap may be missed. The edges' error also passes into the formation energies of charged states, and of those with a shallow or localised carrier."]}, "run_times": {"this_property": ["Our DFT code, r²SCAN single point, 2 runs (12 atoms): 15 s (24 k-points) and 19 s (120 k-points) on 4 vCPUs (AMD EPYC).", "Our DFT code, r²SCAN single point with band energies (12 atoms, 24 k-points, bands at 49 k-points): 9 s on 16 vCPUs (Intel Xeon).", "Our DFT code, r²SCAN single point with band energies (12 atoms, 24 k-points, bands at 8 k-points): 12 s on 4 vCPUs (AMD EPYC).", "Our DFT code, HSE06 single point with band energies (12 atoms, 24 k-points, bands at 1 k-point): 77 s on 16 vCPUs (AMD EPYC).", "Our DFT code, r²SCAN single point with band energies (12 atoms, 81 k-points, bands at 4 k-points): 21 s on 4 vCPUs (Intel Xeon).", "Our DFT code, r²SCAN DFPT Γ-point phonons, permittivity and Born charges with their ground state (12 atoms, 40 k-points, further k-points of its own for the field's response): 59 s on 16 vCPUs (AMD EPYC).", "pydefect, finite-size charge corrections, 48 runs: 1 to 4 s each on 4 vCPUs, summing to 1.8 min.", "Its runs, timed or not, include those on the perfect crystal, and any on an element, but not those behind its hull of competing phases."]}}